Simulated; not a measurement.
{"reaction": "InCl2I → InClI + Cl", "what": "Loss of Cl from dichloroiodoindium as a radical, in the gas", "about": "Each species is calculated as one uncharged molecule in vacuum, in its lowest form found, whatever its form in a real solid, liquid or vapour. Molecules are chosen to fill series, and some have never been made.", "series": ["Loss of Cl from MCl2I as a radical, in the gas", "Loss of X from InIX2 as a radical, in the gas", "Loss of Cl from InCl2Z as a radical, in the gas"], "method": {"program": "The DFT code, in Gaussian basis sets, with all electrons and scalar relativity (X2C).", "structures": "Shapes, conformers and spins were searched with the learned potential OrbMol-v2. The lowest few of each spin were then relaxed in PBE0-D3(BJ), which also gave the harmonic vibrations. That used x2c-TZVPPall on C and H, and the energies' basis on other atoms.", "energies": "Single points on those structures, each with a search for lower electronic states, in x2c-TZVPPall (quadruple zeta from K on) with added diffuse functions, and with no counterpoise correction. Open shells are unrestricted, and so is a singlet where that lowers it. Each species has the spin that is lowest in ωB97M-V, which is the main method. ωB97M(2) is a double hybrid.", "CCSD(T)": "On restricted Hartree–Fock orbitals, in x2c-TZVPPall, plus MP2's change on going to x2c-QZVPPall with added diffuse functions. Hf to Hg instead have cc-pwCVTZ-PP and cc-pwCVQZ-PP, with core potentials. The valence is correlated, with any shells just under it, and the rest is frozen. It isn't extrapolated to a complete basis.", "thermal_terms": "An ideal gas at 1 bar, of rigid rotors with PBE0-D3(BJ)'s unscaled harmonic vibrations. The entropy of modes under about 100 cm⁻¹ is damped by Grimme's formula. Only one conformer counts, so entropies and free energies of floppy molecules are rough. All the methods share these terms, and the spin–orbit shift.", "charges_and_bond_orders": "Intrinsic charges and spin populations come from the DFT code's own form of intrinsic atomic orbitals, and bond orders are Wiberg–Mayer indices in similar orbitals.", "spin_orbit_coupling": "Its shift is that of self-consistent two-component PBE0, in a triple-zeta basis with spin–orbit core potentials on heavy atoms. A light degenerate radical has its first-order lowering instead, and a free F, Cl or Br atom has its hydride's shift plus that lowering (an atom's from the DFT code's built-in PBE atom)."}, "check_against_measurements": "This reaction counts as unchecked, as the check had too few cases like it. On 36 measured main-group bond enthalpies (nearly all to H, halogens or alkyls, and none of them to Ga or In), ωB97M-V is off by a mean of 10 kJ/mol (3.1%), and passes the marks that were set beforehand.", "check_of_the_search": "Of 139 random reactions that were searched again, with 2.5 times the effort and other random starts, 0 of 263 species and 2 of 32 saddles came out over 4 kJ/mol lower. The largest fall in a barrier was 41 kJ/mol (13%). The reaction enthalpies moved by a mean of 0.1 kJ/mol (0.04%). That leaves out 1 whose repeat hadn't ended.", "products_less_reactants": {"enthalpy_at_298_K_kJ_per_mol": {"ωB97M-V": 358.3, "PBE0-D3(BJ)": 348.1, "r²SCAN-D4": 349.0, "ωB97M(2)": 357.5, "CCSD(T)": 349.6}, "agreement": "The 5 values agree on its sign. They span 10 kJ/mol, or 3% of ωB97M-V's.", "its_parts_kJ_per_mol": {"ωB97M-V electronic energy": 365.1, "spin–orbit shift": -4.6, "PBE0-D3(BJ) zero-point energy": -3.8, "heating to 298 K": 1.7}, "PBE0-D3(BJ)_entropy_at_298_K_J_per_mol_K": 139, "ωB97M-V_Gibbs_energy_at_1_bar_kJ_per_mol": {"298 K": 317, "500 K": 288, "700 K": 258}, "D3(BJ)_dispersion's_part_of_PBE0's_value_kJ_per_mol": 4.9}, "the_broken_bond_in_PBE0-D3(BJ)": {"ligand": "Cl", "distances_Å": {"In–Cl": 2.304}, "bond_order": 0.91, "relaxed_force_constant_N_per_m": 223, "ligand's_intrinsic_charge_e": -0.35, "ligand's_Bader_charge_e": -0.55, "electronic_energy_to_part_the_unrelaxed_fragments_kJ_per_mol": 358, "their_relaxation_afterwards_kJ_per_mol": {"the rest": -5, "the ligand": 0}}, "ceilings_on_the_rate": {"method": "A rough ceiling, as no path was searched: the equilibrium constant, times the rate at which the two products would rejoin if every collision of hard spheres 5 Å across did so, and at most kT/h. A barrier to rejoining, a change of spin or the need to line up makes the real rate lower, perhaps by powers of ten. It's the forward rate alone, in the high-pressure limit, so a small molecule at a reactor's pressure can be far slower, and a surface far faster. The rates aren't checked against measurements, and an error of 10 kJ/mol changes one 8-fold at 300 °C. The methods share their entropies, whose error can be tenfold too, and isn't in the spread.", "200 °C": {"log10_of_the_rate_per_s": {"ωB97M-V": -22.4, "PBE0-D3(BJ)": -21.2, "r²SCAN-D4": -21.3, "ωB97M(2)": -22.3, "CCSD(T)": -21.4}, "spread_across_methods_in_powers_of_ten": 1.1, "in_ωB97M-V": {"set_by": "the products' parting", "ΔH_kJ_per_mol": 358, "log10_of_the_prefactor_of_exp(−ΔH/RT)_per_s": 17.2}}, "300 °C": {"log10_of_the_rate_per_s": {"ωB97M-V": -15.5, "PBE0-D3(BJ)": -14.5, "r²SCAN-D4": -14.6, "ωB97M(2)": -15.4, "CCSD(T)": -14.7}, "spread_across_methods_in_powers_of_ten": 0.9, "in_ωB97M-V": {"set_by": "the products' parting", "ΔH_kJ_per_mol": 358, "log10_of_the_prefactor_of_exp(−ΔH/RT)_per_s": 17.2}}, "400 °C": {"log10_of_the_rate_per_s": {"ωB97M-V": -10.6, "PBE0-D3(BJ)": -9.8, "r²SCAN-D4": -9.9, "ωB97M(2)": -10.5, "CCSD(T)": -9.9}, "spread_across_methods_in_powers_of_ten": 0.8, "in_ωB97M-V": {"set_by": "the products' parting", "ΔH_kJ_per_mol": 358, "log10_of_the_prefactor_of_exp(−ΔH/RT)_per_s": 17.2}}}, "species": [{"species": "InCl2I", "name": "dichloroiodoindium", "formula": "Cl2IIn", "spin": "singlet", "starts_relaxed": {"by the learned potential": 16, "by DFT, until clearly higher": 3}, "in_PBE0-D3(BJ)": {"bonds_to_the_centre": [{"ligand": "Cl", "count": 2, "distances_Å": {"In–Cl": 2.303}, "bond_order": 0.91, "relaxed_force_constant_N_per_m": 223, "ligand's_intrinsic_charge_e": -0.35}, {"ligand": "I", "count": 1, "distances_Å": {"In–I": 2.619}, "bond_order": 1.09, "relaxed_force_constant_N_per_m": 167, "ligand's_intrinsic_charge_e": -0.14}], "angles_degrees": {"Cl–In–Cl": [117], "Cl–In–I": [122]}, "centre's_charge_e": {"intrinsic": 0.85, "Bader": 1.46}, "dipole_moment_D": 1.28, "highest_filled_level_eV": -8.32, "orbital_gap_eV": 5.38, "zero_point_energy_kJ_per_mol": 7.2, "entropy_at_298_K_J_per_mol_K": 362, "strongest_harmonic_infrared_bands_[cm⁻¹,km/mol]": [[207, 13], [366, 49], [387, 68]], "atoms_Å": "In 0.000 0.000 0.000; Cl 2.259 0.205 0.401; Cl -1.103 1.880 -0.747; I -1.257 -2.267 0.372"}}, {"species": "InClI", "name": "chloroiodoindium", "formula": "ClIIn", "spin": "doublet", "⟨S²⟩_in_ωB97M-V": 0.758, "starts_relaxed": {"by the learned potential": 8, "by DFT, until clearly higher": 3}, "in_PBE0-D3(BJ)": {"bonds_to_the_centre": [{"ligand": "Cl", "count": 1, "distances_Å": {"In–Cl": 2.359}, "bond_order": 0.93, "relaxed_force_constant_N_per_m": 175, "ligand's_intrinsic_charge_e": -0.37}, {"ligand": "I", "count": 1, "distances_Å": {"In–I": 2.709}, "bond_order": 1.09, "relaxed_force_constant_N_per_m": 113, "ligand's_intrinsic_charge_e": -0.17}], "angles_degrees": {"Cl–In–I": [121]}, "centre's_charge_e": {"intrinsic": 0.54, "Bader": 0.96}, "centre's_intrinsic_spin_population": 0.6, "dipole_moment_D": 2.27, "highest_filled_level_eV": -6.78, "orbital_gap_eV": 2.42, "zero_point_energy_kJ_per_mol": 3.4, "entropy_at_298_K_J_per_mol_K": 336, "strongest_harmonic_infrared_bands_[cm⁻¹,km/mol]": [[177, 13], [333, 66]], "atoms_Å": "In 0.000 0.000 0.000; Cl -2.207 -0.550 0.625; I 1.415 -1.629 -1.639"}}, {"species": "Cl", "name": "chlorine atom", "formula": "Cl", "smiles": "[Cl]", "spin": "doublet", "⟨S²⟩_in_ωB97M-V": 0.752}], "run_times": ["search over shapes, conformers and spins, with the learned potential OrbMol-v2, 2 runs (3 to 4 atoms): 8 to 13 s each on 4 vCPUs (AMD EPYC).", "PBE0-D3(BJ) relaxations and vibrations, in the DFT code, 3 runs (1 to 4 atoms): 5 to 253 s each on 4 vCPUs (AMD EPYC, Intel Xeon).", "single points in four functionals, with PBE0's charges and bond orders, in the DFT code, 3 runs (1 to 4 atoms): 7 to 85 s each on 4 vCPUs (AMD EPYC, Intel Xeon).", "PBE0 single points without and with spin–orbit coupling, in the DFT code, 3 runs (2 to 4 atoms): 3 to 34 s each on 4 vCPUs (AMD EPYC).", "CCSD(T) in a triple-zeta basis, and MP2 in a quadruple-zeta one, in the DFT code, 2 runs (3 to 4 atoms): 25 to 49 s each on 8 vCPUs (AMD EPYC, Intel Xeon).", "CCSD(T) in a triple-zeta basis, and MP2 in a quadruple-zeta one, in the DFT code (1 atoms): 4 s on 4 vCPUs (AMD EPYC).", "PBE0-D3(BJ) single points of the two unrelaxed fragments, in the DFT code (3 atoms): 7 s on 4 vCPUs (AMD EPYC)."]}